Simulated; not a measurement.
{"formula": "LaYO3", "space_group": "Ibca", "property": "Seebeck coefficient against doping and temperature", "of": {"carriers": "electrons"}, "method": {"name": "Boltzmann equation at a constant relaxation time, on r²SCAN's bands with spin–orbit coupling", "program": "The DFT code and BoltzTraP2 26.3.1"}, "notes": ["BoltzTraP2 interpolated the bands from 56 k-points that symmetry leaves distinct, and misses further points near the edges by about 2 meV.", "Each mass is that of one parabolic band with as many electrons and the same conductivity or Seebeck coefficient.", "The values without an axis are for grains of all orientations side by side.", "While one sign of carrier conducts, the coefficient depends on how the relaxation time changes with energy, and not on its length. The second set of values has scattering in proportion to the density of states, which in doped crystals missed measurements by more, nearly always falling short, and sometimes had the wrong sign.", "The highest power factor is sought among the dopings of 10¹⁷ to 10²¹ per cm³ that give the coefficient the carriers' own sign, and leave the Fermi level within 0.5 eV of the gap.", "Doping only moves the Fermi level in the static crystal's bands, which is crude at 10²¹ per cm³. Phonon drag and polarons are left out, and whether the crystal can be so doped or so heated isn't calculated.", "The remaining notes are on the crystal's structure and ground state.", "The gap in r²SCAN is typically 20 to 30% too narrow, by our tests."], "caution": "Some of these results are doubtful; see the notes after them.", "structure": {"cell": {"a": 10.971, "b": 10.992, "c": 11.023}, "sites": [["La", "8a", 0, 0, 0], ["La", "8d", 0.25, 0.2236, 0], ["Y", "8c", 0.2182, 0, 0.25], ["Y", "8e", 0, 0.25, 0.2779], ["O", "16f", 0.098, 0.142, 0.1342], ["O", "16f", 0.1308, 0.1037, 0.8497], ["O", "16f", 0.1404, 0.1262, 0.3907]], "relaxed_in": "r²SCAN", "starting_structure": "an ordered model of a disordered alloy, made by putting other elements into a structure from the Materials Project or the Crystallography Open Database and relaxing it with the learned potential PET-OMat"}, "values": {"net_doping_per_cm3": [1e+18, 1e+19, 1e+20, 1e+21], "seebeck_coefficient_microvolt_per_K": {"300 K": [-432, -240, -87, -22], "600 K": [-532, -336, -158, -55], "900 K": [-612, -415, -228, -91]}, "seebeck_coefficient_with_scattering_by_density_of_states_microvolt_per_K": {"300 K": [-376, -189, -56, 100], "600 K": [-472, -277, -99, 64], "900 K": [-543, -346, -156, 15]}, "seebeck_coefficient_by_axis_microvolt_per_K": {"a": {"300 K": [-433, -241, -88, -8], "600 K": [-531, -335, -155, -45], "900 K": [-608, -411, -223, -85]}, "b": {"300 K": [-430, -239, -84, -38], "600 K": [-532, -336, -160, -66], "900 K": [-615, -418, -233, -98]}, "c": {"300 K": [-432, -241, -88, -16], "600 K": [-533, -337, -158, -52], "900 K": [-612, -415, -228, -90]}}, "conductivity_over_relaxation_time_1e18_per_ohm_m_s": {"300 K": [0.043, 0.43, 4.1, 15], "600 K": [0.037, 0.36, 3.2, 12], "900 K": [0.023, 0.22, 2.0, 9.6]}, "conductivity_over_relaxation_time_by_axis_1e18_per_ohm_m_s": {"a": {"300 K": [0.043, 0.43, 4.1, 13], "600 K": [0.036, 0.36, 3.2, 11], "900 K": [0.022, 0.22, 1.9, 9.1]}, "b": {"300 K": [0.043, 0.42, 3.9, 16], "600 K": [0.036, 0.35, 3.1, 13], "900 K": [0.022, 0.22, 2.0, 10]}, "c": {"300 K": [0.044, 0.43, 4.2, 15], "600 K": [0.037, 0.37, 3.3, 12], "900 K": [0.023, 0.23, 2.0, 9.8]}}, "fermi_level_above_the_conduction_band_bottom_eV": {"300 K": [-0.06, 0.0, 0.12, 0.31], "600 K": [-0.19, -0.07, 0.08, 0.27], "900 K": [-0.37, -0.19, 0.0, 0.22]}, "conductivity_mass_in_electron_masses": {"300 K": [0.65, 0.66, 0.69, 1.9], "600 K": [0.77, 0.78, 0.89, 2.3], "900 K": [1.3, 1.3, 1.4, 2.9]}, "seebeck_mass_in_electron_masses": {"300 K": [0.62, 0.63, 0.66, 0.72], "600 K": [0.67, 0.68, 0.71, 0.92], "900 K": [0.83, 0.84, 0.87, 1.1]}, "highest_power_factor_over_relaxation_time_1e10_W_per_m_K2_s": {"300 K": 3.3, "600 K": 7.9, "900 K": 11}, "doping_at_that_power_factor_per_cm3": {"300 K": 5e+19, "600 K": 1e+20, "900 K": 2e+20}, "seebeck_coefficient_at_that_power_factor_microvolt_per_K": {"300 K": -122, "600 K": -155, "900 K": -169}, "gap_of_these_bands_eV": 4.2}, "ground_state": {"method": "r²SCAN", "program": "dft", "energy_above_hull_meV_per_atom": 32, "magnetic_order": "none"}, "notes_on_the_results": {"notes": ["The bands have a gap of 4.20 eV, against a gap of 4.22 eV without spin–orbit coupling. r²SCAN puts empty f bands too low and filled ones too high, so these results would be unreliable if the narrow f bands of La lay near a band edge, which this calculation doesn't tell.", "Within 0.3 eV of their bottom, the conduction bands have minima at Γ (one valley) and at the zone-boundary point k = (0, 0, 1) (one valley, 0.26 eV higher). Here k is in the reciprocal axes of the conventional cell. Valleys with a barrier of under 15 meV between them count as one.", "The remaining notes are on the crystal's structure and ground state.", "Another structure of this formula, one from the Materials Project in space group Pnma, lies 16 meV per atom below the crystal."], "on_the_method": {"known_error": "In our only tests with gaps over 1 eV in r²SCAN, on three oxides and TiCoSb, whose gaps reach 2.2 eV, it fell short of all 14 measured coefficients, typically by a third."}}, "run_times": {"this_property": ["r²SCAN+SOC single point with band energies, 3 runs (40 atoms, 16 k-points): from 27 s (bands at 4 k-points) to 2.1 min (bands at 63 k-points) on 16 vCPUs (AMD EPYC), summing to 3.2 min.", "BoltzTraP2, band interpolation and Boltzmann transport (40 atoms, 43 bands, 56 irreducible k-points): 7 s on 4 vCPUs (AMD EPYC).", "BoltzTraP2, band interpolation and search for valleys (40 atoms, 43 bands, 56 irreducible k-points): 2 s on 4 vCPUs (AMD EPYC).", "Together these used 53 vCPU-minutes."]}}